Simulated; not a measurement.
{"formula": "NH4CuPO4·H2O", "space_group": "P2_1/c", "property": "refractive index and optical absorption", "method": {"name": "r²SCAN+rVV10 by independent particles, moved to HSE06's gap, without excitons, local fields, phonons or spin–orbit coupling", "program": "dft", "known_error": "We have no test on magnets, and in our tests on 54 other crystals with direct gaps over 1.2 eV, it missed the refractive index measured below the gap by 3% on average."}, "notes": ["The onsets share the error of HSE06's gap. In our tests on nine magnetic oxides of copper, HSE06's gap was always wider than the measured one, by 1.4 eV on average.", "Coordinates of k are in the reciprocal axes of the conventional cell.", "The remaining notes are on the crystal's structure and ground state.", "Without a U, the gap in r²SCAN+rVV10 of a compound with moments on an open d shell can be several times too narrow.", "r²SCAN+rVV10 can choose the wrong magnetic order, or give one to a crystal that really has none."], "caution": "Some of these results are doubtful; see the notes after them.", "values": {"refractive_index_at_long_wavelengths": 1.62, "electronic_permittivity": 2.62, "refractive_index_at_589_nm": 1.64, "refractive_index_at_589_nm_by_polarisation": {"at 27° from c": 1.61, "at 32° from a": 1.65, "along b": 1.65}, "birefringence_at_long_wavelengths": 0.034, "birefringence_at_589_nm": 0.039, "abbe_number": 47, "onset_of_direct_absorption_at_1_per_μm_eV": 4.34, "onset_above_band_gap_eV": 0.09, "onset_of_direct_absorption_at_10_per_μm_eV": 5.2, "direct_absorption_at_589_nm_per_μm": 0, "efficiency_of_an_ideal_solar_cell_0.5_μm_thick_by_direct_absorption_percent": 0.0}, "structure": {"cell": {"a": 8.582, "b": 7.471, "c": 7.341, "beta": 94.84}, "sites": [["N", "4e", 0.0303, 0.2291, 0.0303], ["H", "4e", 0.0305, 0.6788, 0.8962], ["H", "4e", 0.0428, 0.6755, 0.5754], ["H", "4e", 0.0715, 0.1263, 0.1174], ["H", "4e", 0.1257, 0.2121, 0.4793], ["H", "4e", 0.2931, 0.0648, 0.6821], ["H", "4e", 0.2912, 0.564, 0.3515], ["Cu", "4e", 0.4609, 0.1902, 0.9305], ["P", "4e", 0.3109, 0.5471, 0.8311], ["O", "4e", 0.1385, 0.551, 0.7578], ["O", "4e", 0.2712, 0.0618, 0.8134], ["O", "4e", 0.3324, 0.1063, 0.4755], ["O", "4e", 0.351, 0.7269, 0.928], ["O", "4e", 0.4184, 0.5053, 0.6789]], "relaxed_in": "r²SCAN+rVV10", "starting_structure": "a calculated one from the Materials Project"}, "ground_state": {"method": "r²SCAN+rVV10", "program": "dft", "energy_above_hull_meV_per_atom": 0, "magnetic_order": "ferrimagnetic", "kind_of_order_is_decided_in_this_method": false}, "notes_on_the_results": {"notes": ["Every transition is moved up by 2.45 eV, which makes the least direct gap 4.34 eV, as in HSE06. The band gap in HSE06 is 4.25 eV, and without a phonon or the flip of a spin nothing is absorbed between the two.", "The transition across r²SCAN+rVV10's least direct gap, at a point near k = (0.32, 0.14, −0.5), is weak: its Kane energy 2|p|²/m is 0.01 eV, as a mean over polarisations. No transition at that point up to 3.0 eV higher has a mean Kane energy of 1 eV.", "Some polarisation reaches 1 per μm at 4.34 eV, and at 4.44 eV all of them do, a spread of 0.09 eV. The first polarisation lies at 14° from b and the last nearly perpendicular to the bc plane, 73° apart.", "Up to 11 eV, the mean ε₂, smoothed, has peaks of 0.73 at 5.4 eV, 0.78 at 6.3 eV, 0.80 at 6.8 eV and 0.67 at 7.6 eV.", "The shift exceeds the gap that it corrects, so the strength of the absorption near the edge is uncertain. Where that absorption is strong, the index is uncertain too, even at long wavelengths. In a magnet one shift for all transitions is crude, and those within an ion's own shell, which colour many such crystals, are missing. Local fields would lower the index and the absorption most for light polarised perpendicular to its layers. In our tests on four layered semiconductors, that index less the one within the layers was 0.2 to 0.6 too high, so a large birefringence may be half the real one, and a small one many times too small or of the wrong sign.", "The remaining notes are on the crystal's structure and ground state.", "The magnetic order is undecided, since the lowest states are too close to rank with confidence."]}, "run_times": {"this_property": ["HSE06 single point with band energies (56 atoms, 3×3×3 k-mesh, bands at 9 k-points, spin-polarised): 2.7 min on 32 vCPUs (AMD EPYC).", "r²SCAN+rVV10 single point with independent-particle optics, 2 runs (56 atoms, 90 k-points, spin-polarised): 4.4 min (1 k-point for the optics, 70 empty bands) and 27 min (123 empty bands) on 16 vCPUs (AMD EPYC).", "Together these used 9.7 vCPU-hours."]}}